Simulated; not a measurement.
{"formula": "CoPt2O6", "space_group": "P-31m", "property": "band gap", "method": {"name": "HSE06, without phonons or spin–orbit coupling", "program": "dft", "known_error": "In our tests HSE06 and r²SCAN disagreed on which magnets are half-metals, as on Co₂MnSi and Co₂FeSi, and we have no test of one spin's gap against measurement."}, "notes": ["HSE06 exaggerates a metal's splitting of the spins, and can make a half-metal of one that really has no such gap, or no moments.", "The calculation keeps the crystal's symmetry, so it could miss a gap that needs orbitals or charges to order, or atoms to pair.", "Spin–orbit coupling, which is left out, can open a gap in a partly filled 4d or 5d shell.", "The remaining notes are on the crystal's structure and ground state.", "r²SCAN+U can choose the wrong magnetic order, or give one to a crystal that really has none."], "caution": "The crystal's structure or ground state is in some doubt; see the notes after the results.", "values": {"band_gap_eV": 0.0, "gap_of_one_spin_eV": 3.25, "sizes_of_the_largest_moments_within_atomic_spheres_μB": {"Co": 2.8, "O": 0.27, "Pt": 0.18}}, "structure": {"cell": {"a": 5.16, "c": 4.184}, "sites": [["Co", "1a", 0, 0, 0], ["Pt", "2d", "1/3", "2/3", 0.5], ["O", "6k", 0.3447, 0, 0.2519]], "relaxed_in": "r²SCAN+U (U = 2.3 eV on Co)", "starting_structure": "a calculated one from the Alexandria database"}, "ground_state": {"method": "r²SCAN+U", "program": "dft", "energy_above_hull_meV_per_atom": 99, "band_gap_eV": 0.0, "band_gap_with_spin_orbit_eV": 0.0, "magnetic_order": "ferromagnetic"}, "notes_on_the_results": {"notes": ["The valence and conduction bands overlap, by at least 0.14 eV.", "It is a half-metal in HSE06: the majority spin has a gap of 3.25 eV, with the Fermi level about 0.6 eV above the gap's lower edge.", "In r²SCAN+U it is a half-metal too.", "The remaining notes are on the crystal's structure and ground state.", "The crystal comes out as a metal with its U, which suits insulators: a U favours moments, and an order of charges or orbitals that would open a gap can be missed.", "Spin–orbit coupling takes the ground state's density of states at the Fermi level from 0.19 to 0.28 per eV per atom."]}, "run_times": {"this_property": ["HSE06 single point with band energies, 2 runs (9 atoms, 162 k-points, bands at 10 k-points, spin-polarised): 40 to 48 s each on 16 vCPUs.", "PBEsol+U single point, 2 runs (9 atoms, 36 k-points, spin-polarised): 4 to 7 s each on 4 vCPUs (AMD EPYC).", "PBEsol+U search for the lowest filling of the orbitals (9 atoms, 36 k-points, spin-polarised, light settings): 17 s on 4 vCPUs (AMD EPYC).", "Together these used 25 vCPU-minutes."]}}